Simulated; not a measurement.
{"series": "Guests in place of Ti at 0.0 and 4.5 Å in Ti(0001)", "what_changes": "the guest", "about": "These values are gathered from the members' own records, and the series may have further members that aren't given here. A pair of members is compared in the methods that have both. The methods disagree on it if two put it in opposite orders, each by more than any stated margin, and it's otherwise too close to tell if one is within that margin. Signs are counted likewise. A percentage is null where the mean size is within the margin. Agreement between methods doesn't show that they're right.", "quantities": [{"quantity": "the formation energy at the inner site, in eV", "methods_and_checks": ["Plane-wave PAW DFT in VASP 6.6.1, with its usual datasets at 450 eV. rev-vdW-DF2 made the structures, from the proposals of the learned potential PET-MAD. RPBE, BEEF-vdW and r²SCAN+rVV10 are single points on those, with all lengths scaled to each one's own lattice. The face is an ideal one, in a small cell with no other defect, and energies are electronic unless they say otherwise. The outer site is that element's outermost, and the inner one the deepest that was calculated on the same sublattice, each with its depth under the face's outermost atoms. B, C, N, O, P, S, the halogens, Ga, As, In and Sb are counted from their hydrides less H2, H from H2, Mn from its free atom, and the rest from their solids. Our check against measurements, mostly quoted ones, had only lone atoms in pure metals, with no halogen and only two on a lattice site. It added the interstitials' zero-point energies. For the deepest H's energy against the enthalpy of solution in the bulk, in 14 cases (H), rev-vdW-DF2 was off by a mean 0.11 eV (24% of their mean size), and by 21% in the changes between them, which met our mark. The first figure is 42% in RPBE, 52% in BEEF-vdW and 23% in r²SCAN+rVV10. For the face's state against the deepest, beside the enthalpy of segregation, in 15 cases (C, S, Si and H), rev-vdW-DF2 was off by a mean 0.29 eV (23% of their mean size), and by 56% in the changes between them, which missed our mark. The first figure is 25% in RPBE, 25% in BEEF-vdW and 30% in r²SCAN+rVV10. Those on a lattice site were off by 0.70 eV (50%) and 0.75 eV (79%), against measurements that we had marked beforehand as weak."], "members": [{"member": "H", "note": "At 0.0 Å the guest lies 2.0 Å off the site, at the side of the vacancy, whose own cost these energies include. At 4.5 Å the guest lies 2.1 Å off the site, at the side of the vacancy, whose own cost these energies include. The clean slab is 0.02 eV lower with spin in rev-vdW-DF2, with a moment of 5.1 μB. Every method's energy includes that gain, and the structure wasn't relaxed with it. The state at 0.0 Å isn't the lowest that was found. A structure with the guest over 2.4 Å from the site lies 0.41 eV lower, in rev-vdW-DF2 on the structures' mesh, and such structures weren't sought for themselves. The state at 2.2 Å has a whole plane of the film shifted sideways by 0.3 Å, so its energy may depend on the slab's size. The state at 2.2 Å isn't the lowest that was found. A structure with one of the film's atoms moved by over 1.5 Å lies 1.07 eV lower, in rev-vdW-DF2 on the structures' mesh, and such structures weren't sought for themselves.", "rev-vdW-DF2": 1.31, "RPBE": 1.47, "BEEF-vdW": 1.56, "r²SCAN+rVV10": 1.48}, {"member": "B", "note": "The clean slab is 0.02 eV lower with spin in rev-vdW-DF2, with a moment of 5.1 μB. Every method's energy includes that gain, and the structure wasn't relaxed with it."}, {"member": "C", "note": "At 0.0 Å the guest lies 1.8 Å off the site, beside or over the vacancy, rather than in it. At 4.5 Å the guest lies 1.9 Å off the site, beside or over the vacancy, rather than in it. The clean slab is 0.02 eV lower with spin in rev-vdW-DF2, with a moment of 5.1 μB. Every method's energy includes that gain, and the structure wasn't relaxed with it. The state at 2.2 Å has a whole plane of the film shifted sideways by 0.4 Å, so its energy may depend on the slab's size. The state at 2.2 Å isn't the lowest that was found. A structure with one of the film's atoms moved by over 1.5 Å lies 1.60 eV lower, in rev-vdW-DF2 on the structures' mesh, and such structures weren't sought for themselves. The state at 4.5 Å isn't the lowest that was found. A structure with one of the film's atoms moved by over 1.5 Å lies 2.09 eV lower, in rev-vdW-DF2 on the structures' mesh, and such structures weren't sought for themselves.", "rev-vdW-DF2": 2.23, "RPBE": 2.57, "BEEF-vdW": 2.47, "r²SCAN+rVV10": 2.5}, {"member": "N", "note": "At 0.0 Å the guest lies 1.9 Å off the site, beside or over the vacancy, rather than in it. At 4.5 Å the guest lies 2.1 Å off the site, beside or over the vacancy, rather than in it. The clean slab is 0.02 eV lower with spin in rev-vdW-DF2, with a moment of 5.1 μB. Every method's energy includes that gain, and the structure wasn't relaxed with it. The state at 2.2 Å isn't the lowest that was found. A structure with one of the film's atoms moved by over 1.5 Å lies 1.89 eV lower, in rev-vdW-DF2 on the structures' mesh, and such structures weren't sought for themselves.", "RPBE": -0.06}, {"member": "O", "note": "At 0.0 Å the guest lies 1.9 Å off the site, beside or over the vacancy, rather than in it. At 4.5 Å the guest lies 2.0 Å off the site, beside or over the vacancy, rather than in it. The clean slab is 0.02 eV lower with spin in rev-vdW-DF2, with a moment of 5.1 μB. Every method's energy includes that gain, and the structure wasn't relaxed with it. The state at 0.0 Å isn't the lowest that was found. A structure with the guest over 2.4 Å from the site lies 0.18 eV lower, in rev-vdW-DF2 on the structures' mesh, and such structures weren't sought for themselves. The state at 2.2 Å has a whole plane of the film shifted sideways by 0.3 Å, so its energy may depend on the slab's size. The state at 2.2 Å isn't the lowest that was found. A structure with one of the film's atoms moved by over 1.5 Å lies 1.53 eV lower, in rev-vdW-DF2 on the structures' mesh, and such structures weren't sought for themselves.", "rev-vdW-DF2": -1.43, "RPBE": -0.8, "BEEF-vdW": -1.04, "r²SCAN+rVV10": -1.41}, {"member": "F", "note": "At 4.5 Å the guest lies 1.9 Å off the site, beside or over the vacancy, rather than in it. The clean slab is 0.02 eV lower with spin in rev-vdW-DF2, with a moment of 5.1 μB. Every method's energy includes that gain, and the structure wasn't relaxed with it. The state at 2.2 Å isn't the lowest that was found. A structure with one of the film's atoms moved by over 1.5 Å lies 2.38 eV lower, in rev-vdW-DF2 on the structures' mesh, and such structures weren't sought for themselves."}, {"member": "Mg", "note": "The clean slab is 0.02 eV lower with spin in rev-vdW-DF2, with a moment of 5.1 μB. Every method's energy includes that gain, and the structure wasn't relaxed with it. The state at 4.5 Å is 0.02 eV lower with spin in rev-vdW-DF2, with a moment of 5.0 μB. Every method's energy includes that gain, and the structure wasn't relaxed with it."}, {"member": "Al", "note": "The clean slab is 0.02 eV lower with spin in rev-vdW-DF2, with a moment of 5.1 μB. Every method's energy includes that gain, and the structure wasn't relaxed with it.", "rev-vdW-DF2": -1.0, "RPBE": -0.96}, {"member": "Si", "note": "The clean slab is 0.02 eV lower with spin in rev-vdW-DF2, with a moment of 5.1 μB. Every method's energy includes that gain, and the structure wasn't relaxed with it.", "rev-vdW-DF2": -1.75, "RPBE": -1.54, "BEEF-vdW": -1.63, "r²SCAN+rVV10": -1.79}, {"member": "P", "note": "The clean slab is 0.02 eV lower with spin in rev-vdW-DF2, with a moment of 5.1 μB. Every method's energy includes that gain, and the structure wasn't relaxed with it. The state at 2.2 Å may be a magnet, as its test with spin gave no usable energy.", "rev-vdW-DF2": -2.44, "RPBE": -1.62, "BEEF-vdW": -2.05, "r²SCAN+rVV10": -2.3}, {"member": "S", "note": "The clean slab is 0.02 eV lower with spin in rev-vdW-DF2, with a moment of 5.1 μB. Every method's energy includes that gain, and the structure wasn't relaxed with it. The state at 2.2 Å has a whole plane of the film shifted sideways by 0.3 Å, so its energy may depend on the slab's size.", "rev-vdW-DF2": -1.59, "RPBE": -0.6, "BEEF-vdW": -1.06, "r²SCAN+rVV10": -1.35}, {"member": "Cl", "note": "At 4.5 Å the guest lies 0.9 Å off the site, beside or over the vacancy, rather than in it. The clean slab is 0.02 eV lower with spin in rev-vdW-DF2, with a moment of 5.1 μB. Every method's energy includes that gain, and the structure wasn't relaxed with it. The state at 2.2 Å has a whole plane of the film shifted sideways by 0.3 Å, so its energy may depend on the slab's size. The state at 2.2 Å isn't the lowest that was found. A structure with one of the film's atoms moved by over 1.5 Å lies 0.62 eV lower, in rev-vdW-DF2 on the structures' mesh, and such structures weren't sought for themselves. The state at 4.5 Å has a whole plane of the film shifted sideways by 0.3 Å, so its energy may depend on the slab's size."}, {"member": "Sc", "note": "The clean slab is 0.02 eV lower with spin in rev-vdW-DF2, with a moment of 5.1 μB. Every method's energy includes that gain, and the structure wasn't relaxed with it.", "rev-vdW-DF2": 0.2, "BEEF-vdW": 0.2}, {"member": "Ni", "note": "The clean slab is 0.02 eV lower with spin in rev-vdW-DF2, with a moment of 5.1 μB. Every method's energy includes that gain, and the structure wasn't relaxed with it.", "BEEF-vdW": -0.2, "r²SCAN+rVV10": -0.05}, {"member": "Cu", "note": "The clean slab is 0.02 eV lower with spin in rev-vdW-DF2, with a moment of 5.1 μB. Every method's energy includes that gain, and the structure wasn't relaxed with it.", "rev-vdW-DF2": 0.02, "RPBE": 0.09, "BEEF-vdW": 0.09}, {"member": "Zn", "note": "The clean slab is 0.02 eV lower with spin in rev-vdW-DF2, with a moment of 5.1 μB. Every method's energy includes that gain, and the structure wasn't relaxed with it.", "r²SCAN+rVV10": -0.4}, {"member": "Ga", "note": "The clean slab is 0.02 eV lower with spin in rev-vdW-DF2, with a moment of 5.1 μB. Every method's energy includes that gain, and the structure wasn't relaxed with it. The state at 0.0 Å wasn't fully relaxed, and has a force of 0.05 eV/Å.", "rev-vdW-DF2": -2.72, "RPBE": -2.22, "BEEF-vdW": -2.46, "r²SCAN+rVV10": -2.86}, {"member": "Ge", "note": "The clean slab is 0.02 eV lower with spin in rev-vdW-DF2, with a moment of 5.1 μB. Every method's energy includes that gain, and the structure wasn't relaxed with it.", "rev-vdW-DF2": -1.63, "RPBE": -1.39, "BEEF-vdW": -1.44, "r²SCAN+rVV10": -1.72}, {"member": "As", "note": "The clean slab is 0.02 eV lower with spin in rev-vdW-DF2, with a moment of 5.1 μB. Every method's energy includes that gain, and the structure wasn't relaxed with it. The state at 2.2 Å is 0.02 eV lower with spin in rev-vdW-DF2, with a moment of 5.7 μB. Every method's energy includes that gain, and the structure wasn't relaxed with it.", "rev-vdW-DF2": -2.72, "RPBE": -1.96, "BEEF-vdW": -2.38, "r²SCAN+rVV10": -2.65}, {"member": "Br", "note": "At 0.0 Å the guest lies 2.3 Å off the site, beside or over the vacancy, rather than in it. The clean slab is 0.02 eV lower with spin in rev-vdW-DF2, with a moment of 5.1 μB. Every method's energy includes that gain, and the structure wasn't relaxed with it. The state at 0.0 Å isn't the lowest that was found. A structure with the guest over 2.4 Å from the site lies 0.18 eV lower, in rev-vdW-DF2 on the structures' mesh, and such structures weren't sought for themselves."}, {"member": "Zr", "note": "The clean slab is 0.02 eV lower with spin in rev-vdW-DF2, with a moment of 5.1 μB. Every method's energy includes that gain, and the structure wasn't relaxed with it.", "BEEF-vdW": 0.2}, {"member": "Nb", "note": "The clean slab is 0.02 eV lower with spin in rev-vdW-DF2, with a moment of 5.1 μB. Every method's energy includes that gain, and the structure wasn't relaxed with it. The state at 2.2 Å is 0.02 eV lower with spin in rev-vdW-DF2, with a moment of 5.6 μB. Every method's energy includes that gain, and the structure wasn't relaxed with it. The state at 4.5 Å is 0.02 eV lower with spin in rev-vdW-DF2, with a moment of 5.3 μB. Every method's energy includes that gain, and the structure wasn't relaxed with it."}, {"member": "Mo", "note": "The clean slab is 0.02 eV lower with spin in rev-vdW-DF2, with a moment of 5.1 μB. Every method's energy includes that gain, and the structure wasn't relaxed with it."}, {"member": "Ru", "note": "The clean slab is 0.02 eV lower with spin in rev-vdW-DF2, with a moment of 5.1 μB. Every method's energy includes that gain, and the structure wasn't relaxed with it. The state at 2.2 Å may be a magnet, as its test with spin gave no usable energy. The state at 2.2 Å has a whole plane of the film shifted sideways by 0.3 Å, so its energy may depend on the slab's size.", "BEEF-vdW": -0.5, "r²SCAN+rVV10": -0.5}, {"member": "Rh", "note": "The clean slab is 0.02 eV lower with spin in rev-vdW-DF2, with a moment of 5.1 μB. Every method's energy includes that gain, and the structure wasn't relaxed with it.", "BEEF-vdW": -1.01, "r²SCAN+rVV10": -1.05}, {"member": "Pd", "note": "The clean slab is 0.02 eV lower with spin in rev-vdW-DF2, with a moment of 5.1 μB. Every method's energy includes that gain, and the structure wasn't relaxed with it.", "rev-vdW-DF2": -1.0, "RPBE": -0.91, "BEEF-vdW": -0.85, "r²SCAN+rVV10": -0.89}, {"member": "Ag", "note": "The clean slab is 0.02 eV lower with spin in rev-vdW-DF2, with a moment of 5.1 μB. Every method's energy includes that gain, and the structure wasn't relaxed with it. The state at 2.2 Å is 0.02 eV lower with spin in rev-vdW-DF2, with a moment of 7.0 μB. Every method's energy includes that gain, and the structure wasn't relaxed with it."}, {"member": "Sn", "note": "The clean slab is 0.02 eV lower with spin in rev-vdW-DF2, with a moment of 5.1 μB. Every method's energy includes that gain, and the structure wasn't relaxed with it. The state at 2.2 Å is 0.02 eV lower with spin in rev-vdW-DF2, with a moment of 7.0 μB. Every method's energy includes that gain, and the structure wasn't relaxed with it. The state at 4.5 Å is 0.02 eV lower with spin in rev-vdW-DF2, with a moment of 5.5 μB. Every method's energy includes that gain, and the structure wasn't relaxed with it.", "rev-vdW-DF2": -1.11, "RPBE": -0.93, "BEEF-vdW": -0.92, "r²SCAN+rVV10": -1.24}, {"member": "Sb", "note": "The clean slab is 0.02 eV lower with spin in rev-vdW-DF2, with a moment of 5.1 μB. Every method's energy includes that gain, and the structure wasn't relaxed with it. The state at 2.2 Å is 0.02 eV lower with spin in rev-vdW-DF2, with a moment of 6.5 μB. Every method's energy includes that gain, and the structure wasn't relaxed with it. The state at 4.5 Å is 0.02 eV lower with spin in rev-vdW-DF2, with a moment of 5.6 μB. Every method's energy includes that gain, and the structure wasn't relaxed with it.", "rev-vdW-DF2": -2.83, "RPBE": -2.22, "BEEF-vdW": -2.55, "r²SCAN+rVV10": -2.92}, {"member": "I", "note": "At 0.0 Å the guest lies 1.3 Å off the site, beside or over the vacancy, rather than in it. The clean slab is 0.02 eV lower with spin in rev-vdW-DF2, with a moment of 5.1 μB. Every method's energy includes that gain, and the structure wasn't relaxed with it. The state at 0.0 Å isn't the lowest that was found. A structure with one of the film's atoms moved by over 1.5 Å lies 0.18 eV lower, in rev-vdW-DF2 on the structures' mesh, and such structures weren't sought for themselves. The state at 2.2 Å is 0.02 eV lower with spin in rev-vdW-DF2, with a moment of 6.0 μB. Every method's energy includes that gain, and the structure wasn't relaxed with it. The state at 4.5 Å is 0.02 eV lower with spin in rev-vdW-DF2, with a moment of 5.7 μB. Every method's energy includes that gain, and the structure wasn't relaxed with it.", "rev-vdW-DF2": 0.2}, {"member": "Hf", "note": "The clean slab is 0.02 eV lower with spin in rev-vdW-DF2, with a moment of 5.1 μB. Every method's energy includes that gain, and the structure wasn't relaxed with it. The state at 2.2 Å is 0.02 eV lower with spin in rev-vdW-DF2, with a moment of 5.3 μB. Every method's energy includes that gain, and the structure wasn't relaxed with it. The state at 4.5 Å is 0.02 eV lower with spin in rev-vdW-DF2, with a moment of 5.1 μB. Every method's energy includes that gain, and the structure wasn't relaxed with it."}, {"member": "Ta", "note": "The clean slab is 0.02 eV lower with spin in rev-vdW-DF2, with a moment of 5.1 μB. Every method's energy includes that gain, and the structure wasn't relaxed with it. The state at 0.0 Å is 0.02 eV lower with spin in rev-vdW-DF2, with a moment of 4.8 μB. Every method's energy includes that gain, and the structure wasn't relaxed with it. The state at 2.2 Å is 0.02 eV lower with spin in rev-vdW-DF2, with a moment of 5.5 μB. Every method's energy includes that gain, and the structure wasn't relaxed with it. The state at 4.5 Å is 0.02 eV lower with spin in rev-vdW-DF2, with a moment of 5.3 μB. Every method's energy includes that gain, and the structure wasn't relaxed with it.", "rev-vdW-DF2": 0.3}, {"member": "W", "note": "The clean slab is 0.02 eV lower with spin in rev-vdW-DF2, with a moment of 5.1 μB. Every method's energy includes that gain, and the structure wasn't relaxed with it. The state at 4.5 Å is 0.02 eV lower with spin in rev-vdW-DF2, with a moment of 5.4 μB. Every method's energy includes that gain, and the structure wasn't relaxed with it."}, {"member": "Ir", "note": "The clean slab is 0.02 eV lower with spin in rev-vdW-DF2, with a moment of 5.1 μB. Every method's energy includes that gain, and the structure wasn't relaxed with it.", "rev-vdW-DF2": -1.49, "RPBE": -1.35, "BEEF-vdW": -1.36, "r²SCAN+rVV10": -1.55}, {"member": "Pt", "note": "The clean slab is 0.02 eV lower with spin in rev-vdW-DF2, with a moment of 5.1 μB. Every method's energy includes that gain, and the structure wasn't relaxed with it.", "rev-vdW-DF2": -1.88, "RPBE": -1.74, "BEEF-vdW": -1.68, "r²SCAN+rVV10": -1.91}]}, {"quantity": "the energy at the outer site over that at the inner, in eV", "methods_and_checks": ["Plane-wave PAW DFT in VASP 6.6.1, with its usual datasets at 450 eV. rev-vdW-DF2 made the structures, from the proposals of the learned potential PET-MAD. RPBE, BEEF-vdW and r²SCAN+rVV10 are single points on those, with all lengths scaled to each one's own lattice. The face is an ideal one, in a small cell with no other defect, and energies are electronic unless they say otherwise. The outer site is that element's outermost, and the inner one the deepest that was calculated on the same sublattice, each with its depth under the face's outermost atoms. B, C, N, O, P, S, the halogens, Ga, As, In and Sb are counted from their hydrides less H2, H from H2, Mn from its free atom, and the rest from their solids. Our check against measurements, mostly quoted ones, had only lone atoms in pure metals, with no halogen and only two on a lattice site. It added the interstitials' zero-point energies. For the deepest H's energy against the enthalpy of solution in the bulk, in 14 cases (H), rev-vdW-DF2 was off by a mean 0.11 eV (24% of their mean size), and by 21% in the changes between them, which met our mark. The first figure is 42% in RPBE, 52% in BEEF-vdW and 23% in r²SCAN+rVV10. For the face's state against the deepest, beside the enthalpy of segregation, in 15 cases (C, S, Si and H), rev-vdW-DF2 was off by a mean 0.29 eV (23% of their mean size), and by 56% in the changes between them, which missed our mark. The first figure is 25% in RPBE, 25% in BEEF-vdW and 30% in r²SCAN+rVV10. Those on a lattice site were off by 0.70 eV (50%) and 0.75 eV (79%), against measurements that we had marked beforehand as weak."], "members": [{"member": "H", "note": "At 0.0 Å the guest lies 2.0 Å off the site, at the side of the vacancy, whose own cost these energies include. At 4.5 Å the guest lies 2.1 Å off the site, at the side of the vacancy, whose own cost these energies include. The clean slab is 0.02 eV lower with spin in rev-vdW-DF2, with a moment of 5.1 μB. Every method's energy includes that gain, and the structure wasn't relaxed with it. The state at 0.0 Å isn't the lowest that was found. A structure with the guest over 2.4 Å from the site lies 0.41 eV lower, in rev-vdW-DF2 on the structures' mesh, and such structures weren't sought for themselves. The state at 2.2 Å has a whole plane of the film shifted sideways by 0.3 Å, so its energy may depend on the slab's size. The state at 2.2 Å isn't the lowest that was found. A structure with one of the film's atoms moved by over 1.5 Å lies 1.07 eV lower, in rev-vdW-DF2 on the structures' mesh, and such structures weren't sought for themselves.", "rev-vdW-DF2": -1.28, "RPBE": -1.32, "BEEF-vdW": -1.4, "r²SCAN+rVV10": -1.59}, {"member": "B", "note": "The clean slab is 0.02 eV lower with spin in rev-vdW-DF2, with a moment of 5.1 μB. Every method's energy includes that gain, and the structure wasn't relaxed with it.", "rev-vdW-DF2": -0.39, "r²SCAN+rVV10": -0.6}, {"member": "C", "note": "At 0.0 Å the guest lies 1.8 Å off the site, beside or over the vacancy, rather than in it. At 4.5 Å the guest lies 1.9 Å off the site, beside or over the vacancy, rather than in it. The clean slab is 0.02 eV lower with spin in rev-vdW-DF2, with a moment of 5.1 μB. Every method's energy includes that gain, and the structure wasn't relaxed with it. The state at 2.2 Å has a whole plane of the film shifted sideways by 0.4 Å, so its energy may depend on the slab's size. The state at 2.2 Å isn't the lowest that was found. A structure with one of the film's atoms moved by over 1.5 Å lies 1.60 eV lower, in rev-vdW-DF2 on the structures' mesh, and such structures weren't sought for themselves. The state at 4.5 Å isn't the lowest that was found. A structure with one of the film's atoms moved by over 1.5 Å lies 2.09 eV lower, in rev-vdW-DF2 on the structures' mesh, and such structures weren't sought for themselves.", "RPBE": -1.46, "BEEF-vdW": -1.59, "r²SCAN+rVV10": -1.76}, {"member": "N", "note": "At 0.0 Å the guest lies 1.9 Å off the site, beside or over the vacancy, rather than in it. At 4.5 Å the guest lies 2.1 Å off the site, beside or over the vacancy, rather than in it. The clean slab is 0.02 eV lower with spin in rev-vdW-DF2, with a moment of 5.1 μB. Every method's energy includes that gain, and the structure wasn't relaxed with it. The state at 2.2 Å isn't the lowest that was found. A structure with one of the film's atoms moved by over 1.5 Å lies 1.89 eV lower, in rev-vdW-DF2 on the structures' mesh, and such structures weren't sought for themselves.", "rev-vdW-DF2": -1.18, "BEEF-vdW": -1.32}, {"member": "O", "note": "At 0.0 Å the guest lies 1.9 Å off the site, beside or over the vacancy, rather than in it. At 4.5 Å the guest lies 2.0 Å off the site, beside or over the vacancy, rather than in it. The clean slab is 0.02 eV lower with spin in rev-vdW-DF2, with a moment of 5.1 μB. Every method's energy includes that gain, and the structure wasn't relaxed with it. The state at 0.0 Å isn't the lowest that was found. A structure with the guest over 2.4 Å from the site lies 0.18 eV lower, in rev-vdW-DF2 on the structures' mesh, and such structures weren't sought for themselves. The state at 2.2 Å has a whole plane of the film shifted sideways by 0.3 Å, so its energy may depend on the slab's size. The state at 2.2 Å isn't the lowest that was found. A structure with one of the film's atoms moved by over 1.5 Å lies 1.53 eV lower, in rev-vdW-DF2 on the structures' mesh, and such structures weren't sought for themselves.", "rev-vdW-DF2": -1.0, "RPBE": -1.05, "BEEF-vdW": -1.14, "r²SCAN+rVV10": -1.27}, {"member": "Mg", "note": "The clean slab is 0.02 eV lower with spin in rev-vdW-DF2, with a moment of 5.1 μB. Every method's energy includes that gain, and the structure wasn't relaxed with it. The state at 4.5 Å is 0.02 eV lower with spin in rev-vdW-DF2, with a moment of 5.0 μB. Every method's energy includes that gain, and the structure wasn't relaxed with it.", "rev-vdW-DF2": -0.88, "RPBE": -0.79, "BEEF-vdW": -0.84, "r²SCAN+rVV10": -0.95}, {"member": "Al", "note": "The clean slab is 0.02 eV lower with spin in rev-vdW-DF2, with a moment of 5.1 μB. Every method's energy includes that gain, and the structure wasn't relaxed with it."}, {"member": "Si", "note": "The clean slab is 0.02 eV lower with spin in rev-vdW-DF2, with a moment of 5.1 μB. Every method's energy includes that gain, and the structure wasn't relaxed with it.", "BEEF-vdW": -0.39, "r²SCAN+rVV10": -0.49}, {"member": "P", "note": "The clean slab is 0.02 eV lower with spin in rev-vdW-DF2, with a moment of 5.1 μB. Every method's energy includes that gain, and the structure wasn't relaxed with it. The state at 2.2 Å may be a magnet, as its test with spin gave no usable energy.", "rev-vdW-DF2": -0.75, "RPBE": -0.93, "BEEF-vdW": -0.88, "r²SCAN+rVV10": -0.97}, {"member": "S", "note": "The clean slab is 0.02 eV lower with spin in rev-vdW-DF2, with a moment of 5.1 μB. Every method's energy includes that gain, and the structure wasn't relaxed with it. The state at 2.2 Å has a whole plane of the film shifted sideways by 0.3 Å, so its energy may depend on the slab's size.", "rev-vdW-DF2": -1.39, "RPBE": -1.61, "BEEF-vdW": -1.61, "r²SCAN+rVV10": -1.69}, {"member": "Sc", "note": "The clean slab is 0.02 eV lower with spin in rev-vdW-DF2, with a moment of 5.1 μB. Every method's energy includes that gain, and the structure wasn't relaxed with it.", "BEEF-vdW": -0.55, "r²SCAN+rVV10": -0.66}, {"member": "Ni", "note": "The clean slab is 0.02 eV lower with spin in rev-vdW-DF2, with a moment of 5.1 μB. Every method's energy includes that gain, and the structure wasn't relaxed with it.", "rev-vdW-DF2": -0.35, "RPBE": -0.5}, {"member": "Cu", "note": "The clean slab is 0.02 eV lower with spin in rev-vdW-DF2, with a moment of 5.1 μB. Every method's energy includes that gain, and the structure wasn't relaxed with it.", "BEEF-vdW": -0.56}, {"member": "Zn", "note": "The clean slab is 0.02 eV lower with spin in rev-vdW-DF2, with a moment of 5.1 μB. Every method's energy includes that gain, and the structure wasn't relaxed with it.", "rev-vdW-DF2": -0.47}, {"member": "Ga", "note": "The clean slab is 0.02 eV lower with spin in rev-vdW-DF2, with a moment of 5.1 μB. Every method's energy includes that gain, and the structure wasn't relaxed with it. The state at 0.0 Å wasn't fully relaxed, and has a force of 0.05 eV/Å.", "RPBE": -0.51, "r²SCAN+rVV10": -0.51}, {"member": "Ge", "note": "The clean slab is 0.02 eV lower with spin in rev-vdW-DF2, with a moment of 5.1 μB. Every method's energy includes that gain, and the structure wasn't relaxed with it.", "rev-vdW-DF2": -0.61, "RPBE": -0.72, "BEEF-vdW": -0.73}, {"member": "As", "note": "The clean slab is 0.02 eV lower with spin in rev-vdW-DF2, with a moment of 5.1 μB. Every method's energy includes that gain, and the structure wasn't relaxed with it. The state at 2.2 Å is 0.02 eV lower with spin in rev-vdW-DF2, with a moment of 5.7 μB. Every method's energy includes that gain, and the structure wasn't relaxed with it.", "rev-vdW-DF2": -1.0, "RPBE": -1.15, "BEEF-vdW": -1.13, "r²SCAN+rVV10": -1.21}, {"member": "Br", "note": "At 0.0 Å the guest lies 2.3 Å off the site, beside or over the vacancy, rather than in it. The clean slab is 0.02 eV lower with spin in rev-vdW-DF2, with a moment of 5.1 μB. Every method's energy includes that gain, and the structure wasn't relaxed with it. The state at 0.0 Å isn't the lowest that was found. A structure with the guest over 2.4 Å from the site lies 0.18 eV lower, in rev-vdW-DF2 on the structures' mesh, and such structures weren't sought for themselves.", "rev-vdW-DF2": -2.71, "RPBE": -3.14, "BEEF-vdW": -3.1, "r²SCAN+rVV10": -3.24}, {"member": "Zr", "note": "The clean slab is 0.02 eV lower with spin in rev-vdW-DF2, with a moment of 5.1 μB. Every method's energy includes that gain, and the structure wasn't relaxed with it."}, {"member": "Nb", "note": "The clean slab is 0.02 eV lower with spin in rev-vdW-DF2, with a moment of 5.1 μB. Every method's energy includes that gain, and the structure wasn't relaxed with it. The state at 2.2 Å is 0.02 eV lower with spin in rev-vdW-DF2, with a moment of 5.6 μB. Every method's energy includes that gain, and the structure wasn't relaxed with it. The state at 4.5 Å is 0.02 eV lower with spin in rev-vdW-DF2, with a moment of 5.3 μB. Every method's energy includes that gain, and the structure wasn't relaxed with it.", "rev-vdW-DF2": 0.05, "RPBE": 0.01, "BEEF-vdW": 0.03, "r²SCAN+rVV10": -0.05}, {"member": "Mo", "note": "The clean slab is 0.02 eV lower with spin in rev-vdW-DF2, with a moment of 5.1 μB. Every method's energy includes that gain, and the structure wasn't relaxed with it.", "RPBE": -0.25, "r²SCAN+rVV10": -0.36}, {"member": "Ru", "note": "The clean slab is 0.02 eV lower with spin in rev-vdW-DF2, with a moment of 5.1 μB. Every method's energy includes that gain, and the structure wasn't relaxed with it. The state at 2.2 Å may be a magnet, as its test with spin gave no usable energy. The state at 2.2 Å has a whole plane of the film shifted sideways by 0.3 Å, so its energy may depend on the slab's size.", "RPBE": -0.52, "r²SCAN+rVV10": -0.56}, {"member": "Rh", "note": "The clean slab is 0.02 eV lower with spin in rev-vdW-DF2, with a moment of 5.1 μB. Every method's energy includes that gain, and the structure wasn't relaxed with it.", "rev-vdW-DF2": -0.36, "BEEF-vdW": -0.52, "r²SCAN+rVV10": -0.59}, {"member": "Pd", "note": "The clean slab is 0.02 eV lower with spin in rev-vdW-DF2, with a moment of 5.1 μB. Every method's energy includes that gain, and the structure wasn't relaxed with it.", "rev-vdW-DF2": -0.4, "RPBE": -0.56, "BEEF-vdW": -0.6}, {"member": "Ag", "note": "The clean slab is 0.02 eV lower with spin in rev-vdW-DF2, with a moment of 5.1 μB. Every method's energy includes that gain, and the structure wasn't relaxed with it. The state at 2.2 Å is 0.02 eV lower with spin in rev-vdW-DF2, with a moment of 7.0 μB. Every method's energy includes that gain, and the structure wasn't relaxed with it.", "RPBE": -0.83, "BEEF-vdW": -0.9, "r²SCAN+rVV10": -0.83}, {"member": "Sn", "note": "The clean slab is 0.02 eV lower with spin in rev-vdW-DF2, with a moment of 5.1 μB. Every method's energy includes that gain, and the structure wasn't relaxed with it. The state at 2.2 Å is 0.02 eV lower with spin in rev-vdW-DF2, with a moment of 7.0 μB. Every method's energy includes that gain, and the structure wasn't relaxed with it. The state at 4.5 Å is 0.02 eV lower with spin in rev-vdW-DF2, with a moment of 5.5 μB. Every method's energy includes that gain, and the structure wasn't relaxed with it.", "rev-vdW-DF2": -1.19, "RPBE": -1.24, "BEEF-vdW": -1.29, "r²SCAN+rVV10": -1.35}, {"member": "Sb", "note": "The clean slab is 0.02 eV lower with spin in rev-vdW-DF2, with a moment of 5.1 μB. Every method's energy includes that gain, and the structure wasn't relaxed with it. The state at 2.2 Å is 0.02 eV lower with spin in rev-vdW-DF2, with a moment of 6.5 μB. Every method's energy includes that gain, and the structure wasn't relaxed with it. The state at 4.5 Å is 0.02 eV lower with spin in rev-vdW-DF2, with a moment of 5.6 μB. Every method's energy includes that gain, and the structure wasn't relaxed with it.", "rev-vdW-DF2": -1.51, "RPBE": -1.58, "BEEF-vdW": -1.6, "r²SCAN+rVV10": -1.75}, {"member": "I", "note": "At 0.0 Å the guest lies 1.3 Å off the site, beside or over the vacancy, rather than in it. The clean slab is 0.02 eV lower with spin in rev-vdW-DF2, with a moment of 5.1 μB. Every method's energy includes that gain, and the structure wasn't relaxed with it. The state at 0.0 Å isn't the lowest that was found. A structure with one of the film's atoms moved by over 1.5 Å lies 0.18 eV lower, in rev-vdW-DF2 on the structures' mesh, and such structures weren't sought for themselves. The state at 2.2 Å is 0.02 eV lower with spin in rev-vdW-DF2, with a moment of 6.0 μB. Every method's energy includes that gain, and the structure wasn't relaxed with it. The state at 4.5 Å is 0.02 eV lower with spin in rev-vdW-DF2, with a moment of 5.7 μB. Every method's energy includes that gain, and the structure wasn't relaxed with it.", "rev-vdW-DF2": -2.57, "RPBE": -2.81, "BEEF-vdW": -2.83, "r²SCAN+rVV10": -2.87}, {"member": "Hf", "note": "The clean slab is 0.02 eV lower with spin in rev-vdW-DF2, with a moment of 5.1 μB. Every method's energy includes that gain, and the structure wasn't relaxed with it. The state at 2.2 Å is 0.02 eV lower with spin in rev-vdW-DF2, with a moment of 5.3 μB. Every method's energy includes that gain, and the structure wasn't relaxed with it. The state at 4.5 Å is 0.02 eV lower with spin in rev-vdW-DF2, with a moment of 5.1 μB. Every method's energy includes that gain, and the structure wasn't relaxed with it.", "BEEF-vdW": -0.09}, {"member": "Ta", "note": "The clean slab is 0.02 eV lower with spin in rev-vdW-DF2, with a moment of 5.1 μB. Every method's energy includes that gain, and the structure wasn't relaxed with it. The state at 0.0 Å is 0.02 eV lower with spin in rev-vdW-DF2, with a moment of 4.8 μB. Every method's energy includes that gain, and the structure wasn't relaxed with it. The state at 2.2 Å is 0.02 eV lower with spin in rev-vdW-DF2, with a moment of 5.5 μB. Every method's energy includes that gain, and the structure wasn't relaxed with it. The state at 4.5 Å is 0.02 eV lower with spin in rev-vdW-DF2, with a moment of 5.3 μB. Every method's energy includes that gain, and the structure wasn't relaxed with it.", "rev-vdW-DF2": 0.15, "BEEF-vdW": 0.15, "r²SCAN+rVV10": 0.09}, {"member": "W", "note": "The clean slab is 0.02 eV lower with spin in rev-vdW-DF2, with a moment of 5.1 μB. Every method's energy includes that gain, and the structure wasn't relaxed with it. The state at 4.5 Å is 0.02 eV lower with spin in rev-vdW-DF2, with a moment of 5.4 μB. Every method's energy includes that gain, and the structure wasn't relaxed with it.", "rev-vdW-DF2": 0.0, "RPBE": -0.08, "BEEF-vdW": -0.04, "r²SCAN+rVV10": -0.17}, {"member": "Ir", "note": "The clean slab is 0.02 eV lower with spin in rev-vdW-DF2, with a moment of 5.1 μB. Every method's energy includes that gain, and the structure wasn't relaxed with it.", "RPBE": -0.39, "BEEF-vdW": -0.36, "r²SCAN+rVV10": -0.39}, {"member": "Pt", "note": "The clean slab is 0.02 eV lower with spin in rev-vdW-DF2, with a moment of 5.1 μB. Every method's energy includes that gain, and the structure wasn't relaxed with it."}]}]}